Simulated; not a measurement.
{"formula": "MgGaTiO4", "space_group": "P4_122", "property": "orbital make-up of the electronic states", "method": {"name": "r²SCAN+U (U = 1.4 eV on Ti), with Löwdin's projections of the states", "program": "our DFT code", "known_error": "In our tests on eleven compounds of Cr to Ni, VASP's U, which acts on other orbitals than our DFT code's, gave the d states 1 to 9 points more of the valence edge, in one made the lowest empty state another band's, and moved the d states' centre up by up to 0.4 eV and the anion's p down by up to 0.6 in the five where those were compared, while another choice of orbitals often changes a share by 10 to 60% of itself."}, "notes": ["Our DFT code projects the states on free atoms' orbitals, made orthogonal by Löwdin's method, and our own script averages over energy, so counts and shares are approximate.", "A shell's centre is the mean energy of the middle 80% of its filled states, over all its element's atoms, and its marks are the means around their 10% and 90% points. Its count includes its share of the bonds, so a formally empty shell has one too.", "What a shell has below the lowest energy that is counted, as in the 2s bands of N, O and F, is left out, so its count can be short.", "Energies are from the valence-band top, and states are counted down to −12 eV, or −17 for Ga 4s. A shell may have gaps between its marks, so its centre is a mean and needn't be a level. Weight in a distant band can pull a mark far out, and the centre too.", "The U lowers the filled states of the shell that it acts on and raises the empty ones, so these figures depend on its size.", "The shares of the highest filled and the lowest empty state are means over any states that are degenerate with them. Those within 0.3 eV can differ, since a flatter band nearby can outweigh that state.", "The rest of the states lies in shells that aren't named, such as most elements' outer s, or in no orbital, as between the atoms. Most metals' empty p shells aren't projected on, so their neighbours' counts and shares take in part of that weight.", "The remaining notes are on the crystal's structure and ground state.", "r²SCAN+U can choose the wrong magnetic order, or give one to a crystal that really has none.", "A U can give moments to a compound with one d electron that really has none, as it does the metal SrVO₃, and VO₂, whose ions really pair."], "caution": "The crystal's structure or ground state is in some doubt; see the notes after the results.", "values": {"filled_shells": {"Ga 4s": {"electrons_per_atom": 0.5, "centre_eV": -8.15, "lower_mark_eV": -8.7, "upper_mark_eV": -5.2}, "Ga 4p": {"electrons_per_atom": 0.8, "centre_eV": -6.2, "lower_mark_eV": -7.2, "upper_mark_eV": -4.6}, "Ti 3d": {"electrons_per_atom": 2.1, "centre_eV": -3.44, "lower_mark_eV": -7.0, "upper_mark_eV": -0.1}, "O 2p": {"electrons_per_atom": 5.1, "centre_eV": -4.97, "lower_mark_eV": -7.2, "upper_mark_eV": -3.5}}, "shares_within_0.3_eV_of_the_valence_band_top_percent": {"Ti 3d": 82, "O 2p": 13, "Ga 4p": 2, "Ga 4s": 1, "the rest": 2}, "shares_within_0.3_eV_of_the_conduction_band_bottom_percent": {"Ti 3d": 86, "O 2p": 10, "Ga 4p": 1, "Ga 4s": 1, "the rest": 2}, "shares_of_the_highest_filled_state_percent": {"Ti 3d": 80, "O 2p": 17, "Ga 4p": 1, "the rest": 1}, "shares_of_the_lowest_empty_state_percent": {"Ti 3d": 86, "O 2p": 12, "the rest": 2}}, "structure": {"cell": {"a": 5.931, "c": 8.414}, "sites": [["Mg", "4a", 0, 0.2449, 0], ["Ga", "4c", 0.2478, 0.2478, 0.375], ["Ti", "4b", 0.5, 0.2456, 0], ["O", "8d", 0.0091, 0.2544, 0.7528], ["O", "8d", 0.2543, 0.4941, 0.9954]], "relaxed_in": "r²SCAN+U (U = 1.4 eV on Ti)", "starting_structure": "a calculated one from the Open Quantum Materials Database"}, "ground_state": {"method": "r²SCAN+U", "program": "our DFT code", "energy_above_hull_meV_per_atom": 30, "magnetic_order": "antiferromagnetic"}, "notes_on_the_results": {"notes": ["The remaining notes are on the crystal's structure and ground state.", "The electrons with a U may settle in several states, and this is the lowest that a search found in this cell."]}, "run_times": {"this_property": ["Our DFT code, r²SCAN+U single point with density of states (28 atoms, 75 k-points, 700-point k-mesh for the density of states, spin-polarised): 3.0 min on 16 vCPUs (AMD EPYC)."]}}